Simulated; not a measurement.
{"formula": "KSnSb", "space_group": "P6_3mc", "property": "Seebeck coefficient against doping and temperature", "of": {"carriers": "electrons"}, "method": {"name": "Boltzmann equation at a constant relaxation time, on r²SCAN's bands with spin–orbit coupling and without rVV10", "program": "The DFT code and BoltzTraP2 26.3.1", "known_error": "In our tests on 18 doped crystals with gaps under 1 eV in r²SCAN, it missed 76 measured coefficients by 24 μV/K in the median, and nine in ten by under 100. Our checks add no k-points between the lines that a note describes, so a value can occasionally be off by several times what they show, above all where many bands cross near an edge, as in a supercell."}, "notes": ["Each mass is that of one parabolic band with as many electrons and the same conductivity or Seebeck coefficient. Those are of the electrons alone, and count the undoped crystal's own among them.", "The values without an axis are for grains of all orientations side by side.", "While one sign of carrier conducts, the coefficient depends on how the relaxation time changes with energy, and not on its length. The second set of values has scattering in proportion to the density of states, which in doped crystals missed measurements by more, nearly always falling short, and sometimes had the wrong sign.", "The highest power factor is sought among the dopings of 10¹⁷ to 10²¹ per cm³ that give the coefficient the carriers' own sign, and leave the Fermi level within 0.5 eV of the gap.", "Doping only moves the Fermi level in the static crystal's bands, which is crude at 10²¹ per cm³. Phonon drag and polarons are left out, and whether the crystal can be so doped or so heated isn't calculated.", "The remaining notes are on the crystal's structure and ground state.", "Without spin–orbit coupling, a narrow gap in r²SCAN+rVV10 of a compound of Sb, Te, Hg or Tl can be too wide as well as too narrow.", "With spin–orbit coupling a gap in r²SCAN+rVV10 is usually too narrow, so it needn't be nearer the real one than the gap without."], "caution": "Some of these results are doubtful; see the notes after them.", "structure": {"cell": {"a": 4.381, "c": 12.975}, "sites": [["K", "2b", "1/3", "2/3", 0], ["Sn", "2a", 0, 0, 0.2009], ["Sb", "2b", "1/3", "2/3", 0.3106]], "relaxed_in": "r²SCAN+rVV10", "starting_structure": "a measured one from the Crystallography Open Database"}, "values": {"net_doping_per_cm3": [1e+18, 1e+19, 1e+20, 1e+21], "seebeck_coefficient_microvolt_per_K": {"300 K": [-496, -301, -128, -36], "600 K": [-510, -394, -206, -70], "900 K": [-193, -389, -258, -102]}, "seebeck_coefficient_with_scattering_by_density_of_states_microvolt_per_K": {"300 K": [-436, -245, -88, -12], "600 K": [-283, -332, -152, -29], "900 K": [101, -216, -195, -47]}, "seebeck_coefficient_by_axis_microvolt_per_K": {"a": {"300 K": [-496, -301, -128, -37], "600 K": [-560, -395, -207, -72], "900 K": [-386, -426, -260, -105]}, "c": {"300 K": [-495, -300, -128, -34], "600 K": [-321, -388, -203, -61], "900 K": [140, -245, -249, -85]}}, "conductivity_over_relaxation_time_1e18_per_ohm_m_s": {"300 K": [0.1, 1.0, 10, 84], "600 K": [0.11, 0.99, 9.7, 81], "900 K": [0.51, 1.1, 9.1, 77]}, "conductivity_over_relaxation_time_by_axis_1e18_per_ohm_m_s": {"a": {"300 K": [0.13, 1.3, 13, 100], "600 K": [0.14, 1.2, 12, 100], "900 K": [0.49, 1.3, 11, 97]}, "c": {"300 K": [0.057, 0.57, 5.5, 44], "600 K": [0.073, 0.53, 5.2, 41], "900 K": [0.57, 0.66, 4.7, 38]}}, "undoped_seebeck_coefficient_microvolt_per_K": {"300 K": -114, "600 K": -131, "900 K": -131}, "undoped_seebeck_coefficient_with_scattering_by_density_of_states_microvolt_per_K": {"300 K": 523, "600 K": 242, "900 K": 143}, "undoped_seebeck_coefficient_by_axis_microvolt_per_K": {"a": {"300 K": -654, "600 K": -437, "900 K": -353}, "c": {"300 K": 538, "600 K": 275, "900 K": 190}}, "undoped_conductivity_over_relaxation_time_1e18_per_ohm_m_s": {"300 K": 0.00016, "600 K": 0.054, "900 K": 0.49}, "undoped_conductivity_over_relaxation_time_by_axis_1e18_per_ohm_m_s": {"a": {"300 K": 0.00013, "600 K": 0.047, "900 K": 0.44}, "c": {"300 K": 0.00022, "600 K": 0.07, "900 K": 0.61}}, "undoped_carriers_of_each_sign_per_cm3": {"300 K": 790000000000000.0, "600 K": 3e+17, "900 K": 3.1e+18}, "fermi_level_above_the_conduction_band_bottom_eV": {"300 K": [-0.08, -0.02, 0.07, 0.31], "600 K": [-0.22, -0.1, 0.04, 0.29], "900 K": [-0.29, -0.2, -0.01, 0.28]}, "conductivity_mass_in_electron_masses": {"300 K": [0.27, 0.27, 0.28, 0.34], "600 K": [0.28, 0.28, 0.29, 0.35], "900 K": [0.3, 0.3, 0.31, 0.36]}, "seebeck_mass_in_electron_masses": {"300 K": [1.0, 1.0, 1.1, 1.2], "600 K": [1.1, 1.1, 1.1, 1.2], "900 K": [1.1, 1.1, 1.1, 1.2]}, "highest_power_factor_over_relaxation_time_1e10_W_per_m_K2_s": {"300 K": 17, "600 K": 47, "900 K": 84}, "doping_at_that_power_factor_per_cm3": {"300 K": 9e+19, "600 K": 3e+20, "900 K": 5e+20}, "seebeck_coefficient_at_that_power_factor_microvolt_per_K": {"300 K": -133, "600 K": -130, "900 K": -137}, "gap_of_these_bands_eV": 0.5}, "ground_state": {"method": "r²SCAN+rVV10", "program": "dft", "energy_above_hull_meV_per_atom": 0, "magnetic_order": "none"}, "notes_on_the_results": {"notes": ["The undoped crystal's own electrons and holes change the coefficient by 10 μV/K or more up to 10¹⁸ per cm³ at 600 K and up to 10¹⁹ at 900 K, and the second set's often at heavier doping and lower temperature too. Those values hang on the gap, and on giving electrons and holes the same relaxation time. r²SCAN usually makes a gap too narrow. HSE06 gives these bands a gap of 0.64 eV.", "The bands have a gap of 0.50 eV, against a gap of 0.62 eV without spin–orbit coupling.", "The sums count the calculated bands' states within 1.2 eV of the band edges, with BoltzTraP2's limit on the Fermi function's argument (fd._FD_XMAX) set to 60. For the second set, our script finds the mean squared velocity at each energy in bins of 0.005 meV, on up to eight randomly shifted k-meshes.", "BoltzTraP2 interpolated the bands from 362 k-points that symmetry leaves distinct, and misses further points near the edges by about 1 meV. The crystal's lattice planes lie up to 13.0 Å apart, so each k-point near a band edge was put on a line of 12 across the zone, at right angles to those planes. As a check, the sums were repeated with lines of half as many, and with a Fourier series that is smoother from one line to the next, each time with other random shifts. That changes the given tables of Seebeck coefficients and conductivities by 2% or less, with a coefficient's size taken as at least 86 μV/K and at most 500.", "The undoped values hang on the gap, and the coefficient above all on the assumption that electrons and holes have the same relaxation time. At 300, 600 and 900 K the two sets disagree even in its sign, so the bands alone don't settle it. At 300 K they hold only for a perfect crystal, since a real one's defects can outnumber so few carriers."]}, "run_times": {"this_property": ["r²SCAN single point, 2 runs (6 atoms): 5 s (54 k-points) and 11 s (243 k-points) on 4 vCPUs (AMD EPYC).", "r²SCAN single point with band energies, 4 runs (6 atoms, 147 k-points): from 8 s (bands at 14 k-points) to 16 s (bands at 72 k-points) on 4 vCPUs (AMD EPYC), summing to 45 s.", "r²SCAN+SOC single point with band energies, 4 runs (6 atoms, 147 k-points): from 9 s (bands at 13 k-points) to 22 s (bands at 88 k-points) on 16 vCPUs (AMD EPYC), summing to 63 s.", "r²SCAN+SOC single point with band energies (6 atoms, 147 k-points, bands at 183 k-points): 4.9 min on 4 vCPUs (Intel Xeon).", "BoltzTraP2, band interpolation and Boltzmann transport, 3 runs (6 atoms, 16 bands): from 29 s (362 irreducible k-points) to 42 s (302 irreducible k-points) on 4 vCPUs (AMD EPYC), summing to 1.7 min.", "Together these used 47 vCPU-minutes."]}}